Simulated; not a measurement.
{"formula": "Rb6ReP4", "space_group": "P6_3mc", "property": "relaxed structure and formation energy", "method": {"name": "r²SCAN+rVV10", "program": "dft"}, "notes": ["A learned potential took the relaxation's first steps, and DFT finished it. No distortion of lower symmetry was looked for, except any that an order of spins or orbitals brings, so the crystal may be unstable against one.", "In our tests the cohesive energies of 22 transition metals missed by 0.4 eV per atom on average, and a compound carries its elements' errors in proportion.", "The states at the Fermi level are averaged over about 0.1 eV.", "A label such as Rb1 counts that element's sites, in the structure's order.", "The formation energy is relative to bcc Rb, hcp Re and black P (measured enthalpies usually start from red P or else from white P, which lies higher).", "Our list of phases has no other structure of this formula, so none was compared."], "values": {"formation_energy_eV_per_atom": -0.466, "energy_above_hull_meV_per_atom": 0, "cohesive_energy_eV_per_atom": 2.94, "band_gap_eV": 0.0, "states_at_fermi_level_per_eV_per_atom": 0.15, "unenhanced_sommerfeld_coefficient_mJ_per_K2_per_mol_of_atoms": 0.36, "density_g_per_cm3": 3.57, "volume_Å3_per_atom": 34.76, "magnetic_order": "antiferromagnetic", "kind_of_order_is_decided_in_this_method": true, "net_moment_μB_per_formula_unit": 0.0, "dimensions_of_bonding": 3, "is_polar": true, "nearest_neighbours_Å": {"Re–P": 2.26, "Rb–P": 3.38}, "neighbours": {"Rb1": "4 P (1 at 3.38, 1 at 3.47 and 2 at 3.54 Å) [RbP₄, with angles of 65, 100, 108 and 143°]", "Rb2": "6 P at 3.38 to 3.87 Å, 1 Re at 3.70 Å and 2 Rb at 3.85 Å", "Re": "4 P (3 at 2.26 and 1 at 2.27 Å) [ReP₄ tetrahedron]", "P1": "1 Re at 2.27 Å and 9 Rb (3 at 3.47, 3 at 3.59 and 3 at 3.87 Å)", "P2": "1 Re at 2.26 Å and 7 Rb (3 at 3.38, 2 at 3.51 and 2 at 3.54 Å)"}, "lowest_mixture_of_other_formulas": [{"formula": "Rb5P4", "space_group": "C2/m", "share_of_atoms": 0.701, "formation_energy_eV_per_atom": -0.521, "structure_is_by_analogy": true}, {"formula": "Rb3P", "space_group": "P6_3/mmc", "share_of_atoms": 0.208, "formation_energy_eV_per_atom": -0.301, "structure_is_by_analogy": true}, {"formula": "Re", "share_of_atoms": 0.091}], "energy_above_that_mixture_meV_per_atom": -38}, "structure": {"cell": {"a": 10.417, "c": 8.138}, "sites": [["Rb", "6c", 0.1414, 0.8586, 0], ["Rb", "6c", 0.4673, 0.5327, 0.312], ["Re", "2b", "1/3", "2/3", 0.7075], ["P", "2b", "1/3", "2/3", 0.9866], ["P", "6c", 0.2147, 0.7853, 0.6175]], "relaxed_in": "r²SCAN+rVV10", "before_relaxation": {"source": "a calculated one from the Alexandria database", "space_group": "P6_3mc", "cell": {"a": 10.604, "c": 8.257}, "sites": [["Rb", "6c", 0.1404, 0.8596, 0], ["Rb", "6c", 0.4674, 0.5326, 0.3184], ["Re", "2b", "1/3", "2/3", 0.7134], ["P", "2b", "1/3", "2/3", 0.9905], ["P", "6c", 0.216, 0.784, 0.6231]]}}, "notes_on_the_results": {"notes": ["The hull is built from a list of measured and predicted phases of these elements, in the same method. Most of those were relaxed by a learned potential and then loosely by DFT, which in a few left the potential's cell as it was. Unlike the crystal, the competing phases and elements weren't searched for opposed orders of spins that no one atom holds, which could lower some of them.", "Each spin is spread over several atoms or lies between them. The spin density's absolute value adds up to 0.54 μB per formula unit, and the moments within atomic spheres, without their signs, to 0.06. The state that counts as parallel spins has a net moment of 0.43 μB per formula unit. DFT often gives a metal weak moments that the real one lacks, so this one's may not be real.", "Any gap is under 0.05 eV. Its Fermi level lies about 0.3 eV above a gap of about 0.7 eV, with 4 electrons between them for every 44 atoms.", "Its bands and formation energy have no values with spin–orbit coupling, since the run with it ended with other moments than the run without, which may or may not be the coupling's doing. Those runs have no gap, with the coupling or without it."], "on_the_method": {"known_error": "On compounds with a large volume per atom in our tests, it missed measured formation enthalpies by 0.06 eV per atom and volumes by 1.7% on average. Its competing phases and elements may have used any of our builds. Put on one zero, their energies agreed within 0.13 meV per atom in nine of ten, but about one magnetic run in fifty ended in another state."}}, "run_times": {"relaxation_and_ground_state": ["The learned potential PET-MAD, first guess at the structure, which DFT may not use (22 atoms): 18 s on 4 vCPUs (AMD EPYC).", "r²SCAN+rVV10 single point, 7 runs: from 8 s (22 atoms, 80 k-points, light settings) to 77 s (22 atoms, 150 k-points, spin-polarised) on 16 vCPUs (Intel Xeon), summing to 5.1 min.", "r²SCAN+rVV10 relaxation, 2 runs (22 atoms, 80 k-points, spin-polarised, 7 steps): 75 to 81 s each on 16 vCPUs (Intel Xeon).", "r²SCAN+rVV10 single point, 12 runs (spin-polarised): from 61 s (22 atoms, 36 k-points, light settings) to 6.7 min (44 atoms, 32 k-points, light settings) on 4 vCPUs (Intel Xeon), summing to 34 min.", "r²SCAN+rVV10 single point, 4 runs (44 atoms, spin-polarised): from 2.5 min to 8.0 min (both of those: 108 k-points) on 16 vCPUs (Intel Xeon), summing to 22 min.", "r²SCAN+rVV10 single point (44 atoms, 32 k-points, spin-polarised, light settings): 4.9 min on 16 vCPUs (Intel Xeon).", "r²SCAN+rVV10 single point with band energies (44 atoms, 108 k-points, bands at 54 k-points, spin-polarised): 7.2 min on 16 vCPUs (Intel Xeon).", "r²SCAN+rVV10 single point with density of states, 2 runs (44 atoms, 18 k-points, 144-point k-mesh for the density of states, spin-polarised): 7.1 to 8.2 min each on 16 vCPUs (Intel Xeon).", "r²SCAN+rVV10+SOC single point with density of states (44 atoms, 18 k-points, 144-point k-mesh for the density of states): 1.7 h on 16 vCPUs (Intel Xeon).", "Together these used 44 vCPU-hours."]}}